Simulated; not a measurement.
{"formula": "Ru5Si3", "space_group": "P6_3/mcm", "property": "Mössbauer parameters", "of": {"nucleus": "99Ru"}, "method": {"name": "r²SCAN", "program": "dft", "known_error": "In our tests its isomer shifts missed 11 measured ones by 0.06 mm/s on average, of a range of 1.9."}, "notes": ["The parameters are for atoms at rest. Velocities are for the γ ray of 89.4 keV. The coupling is eQVzz, for the excited level's tabulated quadrupole moment Q of +231 mb (Stone, IAEA, INDC(NDS)-0833, 2021). A site's number counts its element's sites in the structure's order.", "The isomer shift is against Ru metal, from the density at the nucleus by a straight line that is fitted to the measured shifts of 11 sites. Four of those are complex ions, which we calculated in salts of our own choice. We haven't compared this nucleus's calculated couplings with measured ones.", "Where the asymmetry is near 1, the signs and Vzz's axis say little."], "caution": "Some of these results are doubtful; see the notes after them.", "structure": {"cell": {"a": 6.847, "c": 5.187}, "sites": [["Ru", "4d", "1/3", "2/3", 0], ["Ru", "6g", 0.2512, 0, 0.25], ["Si", "6g", 0.6031, 0, 0.25]], "relaxed_in": "r²SCAN", "starting_structure": "a calculated one from the Alexandria database"}, "values": {"sites": {"Ru1": {"isomer_shift_mm_per_s": -0.4, "quadrupole_coupling_mm_per_s": -0.26, "Vzz_1e21_V_per_m2": -3.29, "asymmetry": 0, "Vzz_axis": "along c (towards a neighbouring Ru)"}, "Ru2": {"isomer_shift_mm_per_s": -0.56, "quadrupole_coupling_mm_per_s": 0.25, "Vzz_1e21_V_per_m2": 3.17, "asymmetry": 0.97}}, "mean_isomer_shift_mm_per_s": -0.5}, "ground_state": {"method": "r²SCAN", "program": "dft", "energy_above_hull_meV_per_atom": 68, "magnetic_order": "none"}, "notes_on_the_results": {"notes": ["At Ru2 the asymmetry is so near 1 that the quadrupole coupling and Vzz have no sign.", "By Löwdin's projections, Ru1's d orbitals hold 7.47 electrons, and dxy + dx²−y² − (dxz + dyz)/2 − dz² is +0.15, with z along the axis of Vzz; Ru2's d orbitals hold 7.42 electrons, and dxy + dx²−y² − (dxz + dyz)/2 − dz² is −0.05, with z along the axis of Vzz. These counts move charge from anions to cations, so they compare only between sites with like neighbours, and to about 0.03 electron. A positive imbalance makes Vzz more positive, but uneven p orbitals, which aren't counted, often outweigh it.", "The remaining notes are on the crystal's structure and ground state.", "Another structure of this formula, one from the Materials Project in space group Pbam, lies 30 meV per atom below the crystal."]}, "run_times": {"this_property": ["r²SCAN single point with electric field gradients (16 atoms, 1,200 k-points): 13 s on 16 vCPUs (AMD EPYC).", "r²SCAN single point with electric field gradients (16 atoms, 640 k-points): 30 s on 4 vCPUs (AMD EPYC).", "r²SCAN single point (16 atoms, 640 k-points): 36 s on 4 vCPUs (AMD EPYC).", "Together these used 7.9 vCPU-minutes."]}}